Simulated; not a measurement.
{"series": "Binding of F⁻, to give Bi(III) with n × fluoride, at a net charge of +3 − n", "what_changes": "the number of ligands, n", "about": "These values are gathered from the members' own records, and the series may have further members that aren't given here. A pair of members is compared in the methods that have both. The methods disagree on it if two put it in opposite orders, each by more than any stated margin, and it's otherwise too close to tell if one is within that margin. Signs are counted likewise. A percentage is null where the mean size is within the margin. Agreement between methods doesn't show that they're right.", "quantities": [{"quantity": "log₁₀ K of binding, with 12 outer waters", "methods_and_checks": ["Single points in def2-TZVPD and SMD water, with any CCSD(T) in a local approximation (DLPNO) and near its basis limit, on B3LYP-D4's structures and vibrations of the lowest forms that a learned potential proposed, at 25 °C. Any CCSD(T) has ωB97M-V's outer waters. All methods share their arrangements, which scatter by about 6 kJ/mol a solute, so small differences between members may be chance. Against 553 binding constants that were measured, or follow from measured constants, ωB97M-V's values with 12 outer waters were 2.5 powers of ten off on average (50% of their mean size), with a mean error of +1.8. The other methods' average misses were: PBE0-D3(BJ) 3.3, r²SCAN-D4 2.9, CCSD(T) 2.5 (on 131). Between like-charged cases that differ only in the ion or the ligand, the 2741 changes were off by 67% of their measured mean size, and 92% of the 1754 of a power of ten or more had the right sign. Within one oxidation state, the 2708 changes were off by 67% of their measured mean size, and 92% of the 1736 of a power of ten or more had the right sign. The check of ωB97M-V, whose marks were 2 powers of ten, 50% and 85%, was missed."], "members": [{"member": "n = 1", "note": "[Bi(H₂O)₈]³⁺ + F⁻ ⇌ [BiF(H₂O)₇]²⁺ + H₂O.", "ωB97M-V": 4.4, "PBE0-D3(BJ)": 3.3, "r²SCAN-D4": 3.6, "CCSD(T)": 6.8}, {"member": "n = 2", "note": "[BiF(H₂O)₇]²⁺ + F⁻ ⇌ [BiF₂(H₂O)₅]⁺ + 2 H₂O.", "ωB97M-V": 3.1, "PBE0-D3(BJ)": 5.5, "r²SCAN-D4": 3.5, "CCSD(T)": 5.5}, {"member": "n = 3", "note": "[BiF₂(H₂O)₅]⁺ + F⁻ ⇌ [BiF₃(H₂O)₄] + H₂O.", "ωB97M-V": 3.0, "PBE0-D3(BJ)": 1.9, "r²SCAN-D4": 2.3}, {"member": "n = 4", "note": "[BiF₃(H₂O)₄] + F⁻ ⇌ [BiF₄(H₂O)]⁻ + 3 H₂O.", "ωB97M-V": 1.2, "PBE0-D3(BJ)": 1.1, "r²SCAN-D4": 0.7}, {"member": "n = 5", "note": "[BiF₄(H₂O)]⁻ + F⁻ ⇌ [BiF₅]²⁻ + H₂O.", "ωB97M-V": 0.1, "PBE0-D3(BJ)": -0.4, "r²SCAN-D4": -0.6, "CCSD(T)": 0.5}], "agreement": {"margin": 0.5, "all methods": {"on_each_member's_sign": {"agree": 4, "disagree": 0, "too_close_to_tell": 1}, "on_each_pair's_order": {"agree": 8, "disagree": 1, "too_close_to_tell": 1}}, "PBE0-D3(BJ) against ωB97M-V": {"on_each_member's_sign": {"agree": 4, "disagree": 0, "too_close_to_tell": 1}, "on_each_pair's_order": {"agree": 8, "disagree": 1, "too_close_to_tell": 1}, "mean_difference": -0.08, "mean_absolute_difference_as_percent_of_the_mean_size": 44.1, "mean_absolute_difference_in_changes_between_members_as_percent_of_their_mean_size": 76.2}, "r²SCAN-D4 against ωB97M-V": {"on_each_member's_sign": {"agree": 4, "disagree": 0, "too_close_to_tell": 1}, "on_each_pair's_order": {"agree": 8, "disagree": 0, "too_close_to_tell": 2}, "mean_difference": -0.46, "mean_absolute_difference_as_percent_of_the_mean_size": 26.3, "mean_absolute_difference_in_changes_between_members_as_percent_of_their_mean_size": 24.8}, "CCSD(T) against ωB97M-V": {"on_each_member's_sign": {"agree": 2, "disagree": 0, "too_close_to_tell": 1}, "on_each_pair's_order": {"agree": 3, "disagree": 0}, "mean_difference": 1.73, "mean_absolute_difference_as_percent_of_the_mean_size": 68.4, "mean_absolute_difference_in_changes_between_members_as_percent_of_their_mean_size": 46.5}}}, {"quantity": "log₁₀ K of binding, with no outer waters", "methods_and_checks": ["Single points in def2-TZVPD and SMD water, with any CCSD(T) in a local approximation (DLPNO) and near its basis limit, on B3LYP-D4's structures and vibrations of the lowest forms that a learned potential proposed, at 25 °C. Each species' form was chosen by ωB97M-V, allowing for outer waters, and so needn't be its lowest without them, or in another method. Against 553 binding constants that were measured, or follow from measured constants, ωB97M-V's values with no outer waters were 9.3 powers of ten off on average (185% of their mean size), with a mean error of +9.3. The other methods' average misses were: PBE0-D3(BJ) 10.0, r²SCAN-D4 10.1, LC-ωPBE-D3(BJ) 10.4, CCSD(T) 9.1 (on 188). Between like-charged cases that differ only in the ion or the ligand, the 2741 changes were off by 121% of their measured mean size, and 93% of the 1754 of a power of ten or more had the right sign. Within one oxidation state, the 2708 changes were off by 120% of their measured mean size, and 93% of the 1736 of a power of ten or more had the right sign. The check of ωB97M-V, whose marks were 2 powers of ten, 50% and 85%, was missed."], "members": [{"member": "n = 1", "note": "[Bi(H₂O)₈]³⁺ + F⁻ ⇌ [BiF(H₂O)₇]²⁺ + H₂O.", "ωB97M-V": 21.2, "PBE0-D3(BJ)": 20.9, "r²SCAN-D4": 22.0, "LC-ωPBE-D3(BJ)": 20.4, "CCSD(T)": 23.6}, {"member": "n = 2", "note": "[BiF(H₂O)₇]²⁺ + F⁻ ⇌ [BiF₂(H₂O)₅]⁺ + 2 H₂O.", "ωB97M-V": 19.6, "PBE0-D3(BJ)": 19.7, "r²SCAN-D4": 20.1, "LC-ωPBE-D3(BJ)": 19.7, "CCSD(T)": 22.1}, {"member": "n = 3", "note": "[BiF₂(H₂O)₅]⁺ + F⁻ ⇌ [BiF₃(H₂O)₂] + 3 H₂O.", "ωB97M-V": 20.0, "PBE0-D3(BJ)": 20.1, "r²SCAN-D4": 20.3, "LC-ωPBE-D3(BJ)": 20.6, "CCSD(T)": 22.2}, {"member": "n = 4", "note": "[BiF₃(H₂O)₂] + F⁻ ⇌ [BiF₄(H₂O)]⁻ + H₂O.", "ωB97M-V": 12.2, "PBE0-D3(BJ)": 12.2, "r²SCAN-D4": 13.3, "LC-ωPBE-D3(BJ)": 11.7, "CCSD(T)": 12.9}, {"member": "n = 5", "note": "[BiF₄(H₂O)]⁻ + F⁻ ⇌ [BiF₅]²⁻ + H₂O.", "ωB97M-V": 8.6, "PBE0-D3(BJ)": 8.5, "r²SCAN-D4": 9.6, "LC-ωPBE-D3(BJ)": 8.0, "CCSD(T)": 9.0}], "agreement": {"margin": 0.5, "all methods": {"on_each_member's_sign": {"agree": 5, "disagree": 0}, "on_each_pair's_order": {"agree": 8, "disagree": 0, "too_close_to_tell": 2}}, "PBE0-D3(BJ) against ωB97M-V": {"on_each_member's_sign": {"agree": 5, "disagree": 0}, "on_each_pair's_order": {"agree": 9, "disagree": 0, "too_close_to_tell": 1}, "mean_difference": -0.04, "mean_absolute_difference_as_percent_of_the_mean_size": 0.7, "mean_absolute_difference_in_changes_between_members_as_percent_of_their_mean_size": 3.0}, "r²SCAN-D4 against ωB97M-V": {"on_each_member's_sign": {"agree": 5, "disagree": 0}, "on_each_pair's_order": {"agree": 9, "disagree": 0, "too_close_to_tell": 1}, "mean_difference": 0.74, "mean_absolute_difference_as_percent_of_the_mean_size": 4.5, "mean_absolute_difference_in_changes_between_members_as_percent_of_their_mean_size": 6.4}, "LC-ωPBE-D3(BJ) against ωB97M-V": {"on_each_member's_sign": {"agree": 5, "disagree": 0}, "on_each_pair's_order": {"agree": 8, "disagree": 0, "too_close_to_tell": 2}, "mean_difference": -0.24, "mean_absolute_difference_as_percent_of_the_mean_size": 3.2, "mean_absolute_difference_in_changes_between_members_as_percent_of_their_mean_size": 10.6}, "CCSD(T) against ωB97M-V": {"on_each_member's_sign": {"agree": 5, "disagree": 0}, "on_each_pair's_order": {"agree": 9, "disagree": 0, "too_close_to_tell": 1}, "mean_difference": 1.64, "mean_absolute_difference_as_percent_of_the_mean_size": 10.0, "mean_absolute_difference_in_changes_between_members_as_percent_of_their_mean_size": 17.9}}}, {"quantity": "the product's shortest bond from the centre to that ligand, in Å", "methods_and_checks": ["B3LYP-D4 in C-PCM water, with no outer waters. Each species' form was chosen by ωB97M-V, allowing for outer waters, and so needn't be its lowest without them, or in another method."], "members": [{"member": "n = 1", "note": "In [BiF(H₂O)₇]²⁺.", "B3LYP-D4": 2.156}, {"member": "n = 2", "note": "In [BiF₂(H₂O)₅]⁺.", "B3LYP-D4": 2.136}, {"member": "n = 3", "note": "In [BiF₃(H₂O)₂].", "B3LYP-D4": 2.105}, {"member": "n = 4", "note": "In [BiF₄(H₂O)]⁻.", "B3LYP-D4": 2.12}, {"member": "n = 5", "note": "In [BiF₅]²⁻.", "B3LYP-D4": 2.136}]}]}